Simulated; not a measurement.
{"formula": "Co5Ni3", "space_group": "Cmmm", "property": "plasma frequency and Fermi velocity", "method": {"name": "r²SCAN", "program": "The DFT code and BoltzTraP2 26.3.1", "known_error": "In our tests on 28 metals, its plasma frequencies missed the measured ones by 13% in the median and were mostly too high, most of all in the magnets Fe and FeSn, at 1.7 and 2.6 times the measured."}, "notes": ["BoltzTraP2 interpolated the bands from 980 irreducible k-points. The sums over the Fermi surface are at 300 K, without spin–orbit coupling. The plasma frequency is Drude's, unscreened. All electrons are taken to have one mean free path λ, which isn't calculated. Correlations that make electrons heavier are left out.", "These are the figures of the magnetic order that is given, and can change much with that order.", "The remaining notes are on the crystal's structure and ground state.", "r²SCAN puts the magnetic metals Cr, Fe and Co too low in energy beside many of their compounds, so one that has been made can seem unstable, most of all where that element is among its competing phases.", "r²SCAN can give a metal moments that are too large, or that the real one lacks, and can choose the wrong order."], "values": {"plasma_frequency_eV": 6.66, "rms_fermi_velocity_1e5_m_per_s": 4.55, "resistivity_times_mean_free_path_1e-16_ohm_m2": 7.42, "lowest_plasma_frequency_eV": 6.59, "highest_plasma_frequency_eV": 6.73, "resistivity_times_mean_free_path_along_best_axis_1e-16_ohm_m2": 7.17, "resistivity_times_mean_free_path_along_worst_axis_1e-16_ohm_m2": 7.77, "spin_polarisation_of_current_percent": 68}, "structure": {"cell": {"a": 6.932, "b": 7.09, "c": 3.466}, "sites": [["Co", "2a", 0, 0, 0], ["Co", "4e", 0.25, 0.25, 0], ["Co", "4j", 0, 0.2476, 0.5], ["Ni", "2b", 0.5, 0, 0], ["Ni", "4h", 0.2541, 0, 0.5]], "relaxed_in": "r²SCAN", "starting_structure": "a calculated one from the Alexandria database"}, "ground_state": {"method": "r²SCAN", "program": "dft", "energy_above_hull_meV_per_atom": 20, "magnetic_order": "ferromagnetic"}, "notes_on_the_results": {"notes": ["The plasma frequency is 6.73 eV along a, 6.64 along b and 6.59 along c, with a root mean square of 6.66.", "The resistivity times λ is 7.17 × 10⁻¹⁶ Ω m² along c, 7.35 along a and 7.77 along b, with a harmonic mean of 7.42.", "The mean plasma frequency is 6.09 eV for the majority spin and 2.68 eV for the minority spin, which add in squares. In these sums the two spins have 0.13 and 0.74 states per eV and atom, with root-mean-square velocities of 10.8 and 1.99 × 10⁵ m/s. With one relaxation time, the current's spin polarisation is 68%, in favour of the majority spin."]}, "run_times": {"this_property": ["r²SCAN single point with band energies, 7 runs (8 atoms, 1,000 k-points, spin-polarised): from 15 s (bands at 326 k-points) to 26 s (bands at 320 k-points) on 16 vCPUs (AMD EPYC), summing to 2.5 min.", "BoltzTraP2, band interpolation and Boltzmann transport, 3 runs (8 atoms, 21 bands): from 48 s (980 irreducible k-points) to 60 s (396 irreducible k-points) on 4 vCPUs (Intel Xeon), summing to 2.8 min.", "Together these used 51 vCPU-minutes."]}}